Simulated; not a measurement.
{"formula": "V6Mo", "space_group": "R-3", "property": "optical response and colour of a metal", "method": {"name": "r²SCAN", "program": "dft", "known_error": "In our tests on 21 metals, its reflectance near 633 nm missed the measured one by 4 percentage points in the median, but by 19 to 28 in copper, TiN and AuAl₂, and in an earlier test by 38 in VN."}, "notes": ["The spectrum is that of independent particles, without local fields or spin–orbit coupling. The free electrons' damping isn't calculated, but taken as 0.1 eV. The transitions between bands are smeared by 0.1 eV, and their lifetimes, which would smooth peaks and dips, are left out.", "A reflectance is a flat surface's at normal incidence, and the colour is that of its mirror reflection in daylight. They and ε are means over polarisations. The film is free-standing and has that mean ε, and the sunlight is AM1.5G. The sphere is far smaller than the wavelength, and a value for a range is a mean over photon energy. The dip is the lowest clear local minimum from 390 to 750 nm, and its place is only rough.", "The lowest plasmon is taken as the first energy at which ε₁ rises through zero with an ε₂ under 2, or under 5 if that zero is sharp. The strongest peak of energy loss can lie far higher. Over 8 eV ε₁ often grazes zero, so the plasmon can be many eV wide, and another zero could have counted. Its energy hasn't been tested against measurement."], "caution": "The crystal's structure or ground state is in some doubt; see the notes after the results.", "structure": {"cell": {"a": 11.189, "c": 2.629}, "sites": [["V", "18f", 0.049, 0.2414, 0.6763], ["Mo", "3a", 0, 0, 0]], "relaxed_in": "r²SCAN", "starting_structure": "a calculated one from the Alexandria database"}, "values": {"unscreened_plasma_energy_of_free_electrons_eV": 5.88, "least_unscreened_plasma_energy_over_polarisations_eV": 5.82, "polarisation_of_plasmon_and_onset": "none, as they are those of the mean ε", "lowest_plasmon_eV": 10.72, "interband_onset_eV": null, "reflectance_percent": {"450 nm": 52, "550 nm": 56, "633 nm": 56, "650 nm": 56}, "permittivity_at_633_nm": {"ε1": 1.9, "ε2": 25}, "dip_in_reflectance": {"wavelength_nm": 430, "reflectance_percent": 51}, "interband_ε2": {"0.5 eV": 89, "0.75 eV": 29, "1 eV": 17, "1.25 eV": 17, "1.5 eV": 21, "2 eV": 24, "3 eV": 22, "5 eV": 9.6}, "colour_CIELAB": {"L*": 80, "a*": -2, "b*": 3, "C*": 4}, "sunlight_absorbed_by_an_opaque_piece_percent": 35, "daylight_through_a_10_nm_film_percent": 17, "width_of_hyperbolic_range_eV": 0.0, "absorption_of_a_small_sphere_in_water_um2_per_um3": {"400 to 700 nm": 11, "700 to 1350 nm": 5.2}, "mean_interband_ε2_from_800_to_2500_nm": 27}, "ground_state": {"method": "r²SCAN", "program": "dft", "energy_above_hull_meV_per_atom": 16, "magnetic_order": "none"}, "notes_on_the_results": {"notes": ["The free electrons' plasma energy is 5.88 eV (5.9 across c and 5.8 along c). The mean ε₁ first rises through zero at 1.62 eV, but with an ε₂ of 24 that is too damped to count as a plasmon. The lowest zero that is sharp, or has little loss, is the plasmon at 10.72 eV.", "Up to 8 eV, the mean ε₂ of the transitions between bands has local peaks of 25 at 2.2 eV, 31 at 3.7 eV and 6.5 at 7.3 eV. It is already over 1 at 0.3 eV, the lowest energy that is looked at, so no onset is given. A clear window, in which it stays under 1 just above the plasmon, is looked for only where the plasmon lies under 5 eV.", "The absorption of a small sphere of it in water has no strong, clear peak between 0.5 and 5 eV, but rises to 28 μm² per μm³ by 5 eV. The sphere's plasmon needs ε₁ near −3.5 and a small ε₂.", "From 2.44 eV to 2.58 eV, ε₁ is negative for one polarisation and positive for another, and that is the widest of several such stretches. But to count as hyperbolic it has to be larger in size than ε₂ in both, and no such range is 0.05 eV wide. Within that stretch it comes nearest at 2.52 eV, where ε is −0.32 + 23i across c and 1.1 + 22i along c.", "The remaining notes are on the crystal's structure and ground state.", "Another structure of this formula, one built by analogy with a form of V₃W₃Mo, in space group C2/m, lies 8 meV per atom below the crystal."]}, "run_times": {"this_property": ["r²SCAN single point with independent-particle optics (7 atoms, 640 k-points, 66 empty bands): 12 min on 4 vCPUs (AMD EPYC)."]}}